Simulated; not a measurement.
{"formula": "Mn5Co3", "space_group": "Cmmm", "property": "orbital make-up of the electronic states", "method": {"name": "r²SCAN, with Löwdin's projections of the states", "program": "our DFT code", "known_error": "In our tests on 61 crystals, our DFT code and VASP agreed within 0.05 eV on a centre and 1 point on a share nine times in ten, but another choice of orbitals often changes a share by 10 to 60% of itself, and typically moves a centre by 0.1 eV, or by 0.3 for an early metal's d and 0.7 for a metal's p."}, "notes": ["Our DFT code projects the states on free atoms' orbitals, made orthogonal by Löwdin's method, and our own script averages over energy, so counts and shares are approximate.", "A shell's centre is the mean energy of the middle 80% of its filled states, over all its element's atoms, and its marks are the means around their 10% and 90% points. Its count includes its share of the bonds, so a formally empty shell has one too.", "Energies are from the Fermi level, and states are counted down to −12 eV. A shell may have gaps between its marks, so its centre is a mean and needn't be a level. Weight in a distant band can pull a mark far out, and the centre too.", "Densities of states are of both spins, and are converged to about 5%, except beside narrow peaks and in dips. Those at the Fermi level are averaged over about 0.1 eV, so beside a steep edge they take in its tail.", "The rest of the states lies in shells that aren't named, such as most elements' outer s, or in no orbital, as between the atoms. Most metals' empty p shells aren't projected on, so their neighbours' counts and shares take in part of that weight.", "The remaining notes are on the crystal's structure and ground state.", "r²SCAN puts the magnetic metals Cr, Fe and Co too low in energy beside many of their compounds, so one that has been made can seem unstable, most of all where that element is among its competing phases.", "r²SCAN can give a metal moments that are too large, or that the real one lacks, and can choose the wrong order.", "r²SCAN's large moments on Mn made several metals' volumes over 5% too large in our tests."], "caution": "The crystal's structure or ground state is in some doubt; see the notes after the results.", "values": {"filled_shells": {"Mn 3d": {"electrons_per_atom": 5.7, "centre_eV": -2.76, "lower_mark_eV": -4.5, "upper_mark_eV": -1.0}, "Co 3d": {"electrons_per_atom": 7.9, "centre_eV": -1.98, "lower_mark_eV": -4.0, "upper_mark_eV": -0.8}}, "states_at_the_fermi_level_per_eV_per_atom": 0.25, "mean_states_per_eV_per_atom_in_ranges_from_the_fermi_level": {"−1.5 to 0 eV": 1.48, "−0.3 to 0 eV": 0.26, "0 to 0.3 eV": 0.32, "0 to 1.5 eV": 0.64}, "shares_at_the_fermi_level_percent": {"Mn 3d": 48, "Co 3d": 25, "the rest": 27}, "states_at_the_fermi_level_per_eV_per_atom_of_its_element": {"Mn 3d": 0.19, "Co 3d": 0.17}}, "structure": {"cell": {"a": 8.179, "b": 5.862, "c": 4.084}, "sites": [["Mn", "2a", 0, 0, 0], ["Mn", "4e", 0.25, 0.25, 0], ["Mn", "4j", 0, 0.2642, 0.5], ["Co", "2b", 0.5, 0, 0], ["Co", "4h", 0.2458, 0, 0.5]], "relaxed_in": "r²SCAN", "starting_structure": "a calculated one from the Alexandria database"}, "ground_state": {"method": "r²SCAN", "program": "our DFT code", "energy_above_hull_meV_per_atom": 53, "magnetic_order": "ferrimagnetic"}, "notes_on_the_results": {"notes": ["Within 1.5 eV of the Fermi level the density of states, per eV and atom and averaged over about 0.1 eV, is highest (2.49) at −1.10 eV. It stays above half of that from −2.08 to −0.63 eV. Within 1.5 eV of the Fermi level it is lowest (0.24) at −0.05 eV.", "The remaining notes are on the crystal's structure and ground state.", "The crystal's relaxation moved far from the starting structure."]}, "run_times": {"this_property": ["Our DFT code, r²SCAN single point with density of states (8 atoms, 576 k-points, 3,136-point k-mesh for the density of states, spin-polarised): 49 s on 16 vCPUs (AMD EPYC)."]}}